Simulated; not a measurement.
{"formula": "BaCuSn2", "space_group": "Cmmm", "property": "plasma frequency and Fermi velocity", "method": {"name": "r²SCAN", "program": "The DFT code and BoltzTraP2 26.3.1", "known_error": "In our tests on 28 metals, its plasma frequencies missed the measured ones by 13% in the median and were mostly too high, most of all in the magnets Fe and FeSn, at 1.7 and 2.6 times the measured."}, "notes": ["BoltzTraP2 interpolated the bands from 1152 irreducible k-points. The sums over the Fermi surface are at 300 K, without spin–orbit coupling. The plasma frequency is Drude's, unscreened. All electrons are taken to have one mean free path λ, which isn't calculated. Correlations that make electrons heavier are left out."], "structure": {"cell": {"a": 4.609, "b": 19.567, "c": 4.917}, "sites": [["Ba", "4i", 0, 0.3561, 0], ["Cu", "4j", 0, 0.0723, 0.5], ["Sn", "2a", 0, 0, 0], ["Sn", "2c", 0.5, 0, 0.5], ["Sn", "4j", 0, 0.2069, 0.5]], "relaxed_in": "r²SCAN", "starting_structure": "a calculated one from the Alexandria database"}, "values": {"plasma_frequency_eV": 3.91, "rms_fermi_velocity_1e5_m_per_s": 6.43, "resistivity_times_mean_free_path_1e-16_ohm_m2": 22.0, "lowest_plasma_frequency_eV": 2.82, "highest_plasma_frequency_eV": 4.76, "resistivity_times_mean_free_path_along_best_axis_1e-16_ohm_m2": 14.9, "resistivity_times_mean_free_path_along_worst_axis_1e-16_ohm_m2": 39.2}, "ground_state": {"method": "r²SCAN", "program": "dft", "energy_above_hull_meV_per_atom": 70, "magnetic_order": "none"}, "notes_on_the_results": {"notes": ["The plasma frequency is 4.76 eV along a, 3.91 along c and 2.82 along b, with a root mean square of 3.91. On their own k-mesh, these sums have 0.39 states per eV and atom at the Fermi level.", "The resistivity times λ is 14.9 × 10⁻¹⁶ Ω m² along a, 22.7 along c and 39.2 along b, with a harmonic mean of 22.0.", "The remaining notes are on the crystal's structure and ground state.", "Another structure of this formula, one from the Materials Project in space group Cmcm, lies 44 meV per atom below the crystal."]}, "run_times": {"this_property": ["r²SCAN single point with band energies (8 atoms, 216 k-points, bands at 65 k-points): 48 s on 4 vCPUs (Intel Xeon).", "r²SCAN single point with band energies, 6 runs (8 atoms, 216 k-points): from 14 s (bands at 190 k-points) to 45 s (bands at 1,152 k-points) on 16 vCPUs (Intel Xeon), summing to 2.5 min.", "BoltzTraP2, band interpolation and Boltzmann transport, 4 runs (8 atoms): from 4 s (5 bands, 65 irreducible k-points) to 9 s (6 bands, 1,152 irreducible k-points) on 4 vCPUs (AMD EPYC), summing to 25 s.", "Together these used 44 vCPU-minutes."]}}